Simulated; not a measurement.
{"conductor": "W (bcc)", "boundary": "Σ11 (7 7 10)/(1 1 14)[1-10] asymmetric tilt boundary", "disorientation_deg": 50.5, "series": ["The resistance of grain boundaries in W (bcc): the misorientation of the (113) twin, on other planes through [1-10]", "The resistance of the Σ11 (7 7 10)/(1 1 14)[1-10] asymmetric tilt boundary in cubic conductors"], "method": "Landauer transmission at zero bias between two semi-infinite perfect crystals, from plane-wave PAW DFT in our DFT code, in r²SCAN, PBEsol, LAK (the meta-GGA of Lebeda, Aschebrock and Kümmel) and PBEsol+SOC (with spin–orbit coupling), all on one structure. The junction's potential comes from a slab of 245 atoms, with about 15 Å or more of each crystal, k-points that span 38 Å or more, a Gaussian smearing of 0.1 eV and no search for lower electronic states. Each crystal's potential comes from a bulk run of its own. The plane waves fade out smoothly around 330 eV in r²SCAN, 330 eV in PBEsol, 570 eV in LAK and 330 eV in PBEsol+SOC. The conductance per area, G, is averaged over the electrons' energies at 300 K, with the atoms at rest, and is summed over 381 inequivalent k-points in r²SCAN, which the program refined. With G₁ and G₂ the perfect crystals' ballistic conductances, the specific resistance is 1/G − (1/G₁ + 1/G₂)/2, a formula that takes the arriving electrons' directions to be randomised. 1 fΩ m² is 10⁻¹⁵ Ω m². In r²SCAN, PBEsol, LAK and PBEsol+SOC we left out the program's second self-consistent run, at 300 K and on refined k-points.", "structure_found_by": "The clean boundary is flat, ordered and at 0 K. 1,122 trials on interatomic potentials, ranked by the learned potential PET-MAD, proposed its forms. r²SCAN relaxed the best in a periodic bicrystal, whose boundaries are about 13 Å apart, and this is the lowest that ended soundly, or the simplest that ties with it. It was then set between two perfect crystals at r²SCAN's lattice, which were held at the offset of that bicrystal's grains, and r²SCAN relaxed the 25 Å between them again, in a slab with about 7 Å or more of each.", "tests": "On 15 ordered grain boundaries in 11 conductors, 25 Å of each crystal in the slab changed the resistance by at most 0.5%. Relaxing a region about 10 Å thicker around each of those boundaries changed its resistance by at most 2%. As a second code, SIESTA with TBtrans repeated 200 of our smaller ordered boundaries in PBEsol, on the same structures and by the same formula. Of those, 95 had a guest, and 183 were drawn at random. It gave no result on 2 more. Our DFT code's whole resistance differed from SIESTA's by a median 1.3%, and by at most 20%.", "lab_check": "This method missed its lab check. As a share of what measured polycrystals show for each boundary crossed, which is itself uncertain by up to twofold, the median resistance of clean coincidence boundaries was about 90% in Al, 20% in Cu and 20% in Ni. Against less certain measurements it was about 50% in Au and 80% in Mo. Aluminium's coherent twin resisted 9 times as much as in its one measurement, in each of two programs. Earlier studies by this method missed too, as real boundaries in bulk metals resisted more than the calculated ones.", "doubts": ["Some of these results are doubtful; see the notes after them."], "results": {"r²SCAN": {"specific_resistance_fOhm_m2": 1.73, "conductance_per_fOhm_m2": 0.346, "perfect_crystal's_ballistic_conductance_per_fOhm_m2": {"lower grain": 0.841, "upper grain": 0.882}, "percent_of_channels_reflected": {"lower grain": 58.8, "upper grain": 60.8}, "percent_that_must_reflect_for_want_of_a_channel_at_the_same_wavevector_of_this_cell": {"lower grain": 6.0, "upper grain": 10.0}, "program's_estimate_of_the_k_sum's_error_in_the_conductance_percent": 0.8}, "PBEsol": {"specific_resistance_fOhm_m2": 1.54, "conductance_per_fOhm_m2": 0.3849, "perfect_crystal's_ballistic_conductance_per_fOhm_m2": {"lower grain": 0.927, "upper grain": 0.963}, "percent_of_channels_reflected": {"lower grain": 58.5, "upper grain": 60.0}, "percent_that_must_reflect_for_want_of_a_channel_at_the_same_wavevector_of_this_cell": {"lower grain": 7.0, "upper grain": 10.0}, "program's_estimate_of_the_k_sum's_error_in_the_conductance_percent": 0.7}, "LAK": {"specific_resistance_fOhm_m2": 2.09, "conductance_per_fOhm_m2": 0.2932, "perfect_crystal's_ballistic_conductance_per_fOhm_m2": {"lower grain": 0.733, "upper grain": 0.78}, "percent_of_channels_reflected": {"lower grain": 60.0, "upper grain": 62.4}, "percent_that_must_reflect_for_want_of_a_channel_at_the_same_wavevector_of_this_cell": {"lower grain": 5.0, "upper grain": 11.0}, "program's_estimate_of_the_k_sum's_error_in_the_conductance_percent": 0.7}, "PBEsol+SOC": {"specific_resistance_fOhm_m2": 1.84, "conductance_per_fOhm_m2": 0.3239, "perfect_crystal's_ballistic_conductance_per_fOhm_m2": {"lower grain": 0.788, "upper grain": 0.815}, "percent_of_channels_reflected": {"lower grain": 58.9, "upper grain": 60.3}, "percent_that_must_reflect_for_want_of_a_channel_at_the_same_wavevector_of_this_cell": {"lower grain": 7.0, "upper grain": 10.0}, "program's_estimate_of_the_k_sum's_error_in_the_conductance_percent": 0.8}}, "range_across_methods_as_percent_of_their_mean": 30.5, "resistivity_that_one_such_boundary_across_a_line_every_10_nm_would_add_uOhm_cm": {"r²SCAN": 17.3, "PBEsol": 15.4, "LAK": 20.9, "PBEsol+SOC": 18.4}, "copper_calculated_likewise": {"boundary": "Σ5 (210)[001] symmetric tilt boundary", "specific_resistance_fOhm_m2": {"r²SCAN": 0.142, "PBEsol": 0.14, "LAK": 0.146}, "this_boundary's_over_that": {"r²SCAN": 12, "PBEsol": 11, "LAK": 14}}, "the_boundary": {"about": "In r²SCAN, for the clean boundary in the periodic bicrystal. A bond joins atoms within 3.83 Å. An atom is disturbed if its neighbours lie, as a root mean square, over a tenth of the shortest bond from their places in either grain.", "lattice_constants_A": [3.169, 3.169, 3.169], "energy_J_m2": 2.775, "excess_volume_A3_per_A2": 0.32, "repeat's_area_A2": 70.7, "the_boundary's_plane_is": "no mirror or glide plane", "disturbed_atoms_per_nm2": 31.1, "net_bonds_missing_per_nm2": 12.7, "shortest_distances_A": {"bicrystal": {"W–W": 2.49}, "bulk": {"W–W": 2.74}}}, "its_electrons": {"method": "r²SCAN", "percent_reflected_at_0.15_eV_below_the_Fermi_level_at_it_and_0.15_eV_above": [59, 60, 61], "least_and_most_Bader_charge_e": {"between_the_crystals": {"W": [-0.2, 0.28]}, "in_the_lower_crystal": {"W": 0.01}}}, "structure": {"repeat_in_the_plane_A": [[4.4816, 0.0, 0.0], [0.0, 15.7655, 0.0]], "lower_crystal": {"fills_the_heights_below_A": -0.006, "vectors_A": [[-4.4816, 0.0, 0.0], [0.0, -15.7655, 0.0], [2.2408, -6.5292, 0.2252]], "atoms_A": [["W", 3.361, 11.147, 5.962]]}, "atoms_between_A": [["W", 3.361, 7.491, 0.106], ["W", 1.12, 0.958, 0.332], ["W", 3.361, 10.197, 0.561], ["W", 1.12, 3.662, 0.784], ["W", 3.361, 12.896, 1.011], ["W", 1.12, 6.371, 1.227], ["W", 3.361, 15.603, 1.454], ["W", 1.12, 9.08, 1.68], ["W", 3.361, 2.545, 1.9], ["W", 1.12, 11.785, 2.134], ["W", 3.361, 5.257, 2.348], ["W", 1.12, 14.487, 2.579], ["W", 3.361, 7.965, 2.804], ["W", 1.12, 1.425, 3.027], ["W", 3.361, 10.672, 3.262], ["W", 1.12, 4.139, 3.472], ["W", 3.361, 13.375, 3.717], ["W", 1.12, 6.851, 3.93], ["W", 3.361, 0.308, 4.158], ["W", 1.12, 9.561, 4.388], ["W", 3.361, 3.023, 4.594], ["W", 1.12, 12.268, 4.845], ["W", 3.361, 5.737, 5.05], ["W", 1.12, 14.964, 5.298], ["W", 3.361, 8.448, 5.514], ["W", 1.12, 1.899, 5.722], ["W", 3.361, 11.152, 5.977], ["W", 1.12, 4.617, 6.173], ["W", 3.361, 13.855, 6.436], ["W", 1.12, 7.335, 6.627], ["W", 3.361, 0.785, 6.864], ["W", 1.12, 10.042, 7.099], ["W", 3.361, 3.506, 7.285], ["W", 1.12, 12.756, 7.569], ["W", 3.361, 6.221, 7.754], ["W", 1.12, 15.437, 8.022], ["W", 3.361, 8.917, 8.233], ["W", 1.12, 2.361, 8.385], ["W", 3.361, 11.638, 8.673], ["W", 1.12, 5.116, 8.848], ["W", 3.361, 14.364, 9.17], ["W", 1.12, 7.787, 9.317], ["W", 3.361, 1.247, 9.538], ["W", 1.12, 10.499, 9.757], ["W", 3.361, 3.995, 9.946], ["W", 1.12, 13.27, 10.291], ["W", 3.361, 6.672, 10.5], ["W", 1.12, 0.131, 10.872], ["W", 1.12, 2.879, 10.91], ["W", 3.361, 9.393, 10.971], ["W", 3.361, 12.157, 11.315], ["W", 1.12, 5.52, 11.597], ["W", 1.12, 8.153, 11.906], ["W", 3.361, 14.774, 12.028], ["W", 3.361, 1.697, 12.152], ["W", 1.12, 11.04, 12.37], ["W", 3.361, 4.533, 12.744], ["W", 1.12, 13.632, 13.278], ["W", 1.12, 2.513, 13.393], ["W", 3.361, 7.131, 13.543], ["W", 3.361, 11.352, 13.86], ["W", 1.12, 9.178, 14.167], ["W", 1.12, 4.931, 14.403], ["W", 1.12, 0.258, 14.685], ["W", 3.361, 2.612, 14.776], ["W", 3.361, 13.852, 14.924], ["W", 1.12, 11.65, 15.348], ["W", 3.361, 9.366, 15.608], ["W", 1.12, 7.179, 15.776], ["W", 3.361, 5.029, 15.937], ["W", 1.12, 2.739, 16.255], ["W", 3.361, 0.468, 16.348], ["W", 1.12, 14.037, 16.538], ["W", 3.361, 11.82, 16.891], ["W", 1.12, 9.577, 17.161], ["W", 3.361, 7.342, 17.343], ["W", 1.12, 5.127, 17.554], ["W", 3.361, 2.893, 17.792], ["W", 1.12, 0.641, 17.957], ["W", 3.361, 14.198, 18.164], ["W", 1.12, 11.982, 18.449], ["W", 3.361, 9.742, 18.698], ["W", 1.12, 7.504, 18.92], ["W", 3.361, 5.275, 19.116], ["W", 1.12, 3.043, 19.346], ["W", 3.361, 0.81, 19.53], ["W", 1.12, 14.357, 19.756], ["W", 3.361, 12.134, 20.016], ["W", 1.12, 9.903, 20.267], ["W", 3.361, 7.664, 20.48], ["W", 1.12, 5.432, 20.706], ["W", 3.361, 3.201, 20.919], ["W", 1.12, 0.973, 21.127], ["W", 3.361, 14.515, 21.35], ["W", 1.12, 12.293, 21.595], ["W", 3.361, 10.062, 21.829], ["W", 1.12, 7.826, 22.059], ["W", 3.361, 5.592, 22.271], ["W", 1.12, 3.363, 22.496], ["W", 3.361, 1.138, 22.708], ["W", 1.12, 14.677, 22.934], ["W", 3.361, 12.453, 23.17], ["W", 1.12, 10.223, 23.403], ["W", 3.361, 7.986, 23.629], ["W", 1.12, 5.75, 23.853], ["W", 3.361, 3.518, 24.072], ["W", 1.12, 1.293, 24.296], ["W", 3.361, 14.83, 24.52], ["W", 1.12, 12.605, 24.749], ["W", 3.361, 10.377, 24.974], ["W", 1.12, 8.146, 25.204]], "upper_crystal": {"fills_the_heights_above_A": 25.307, "vectors_A": [[4.4816, 0.0, 0.0], [0.0, 15.7655, 0.0], [-2.2408, -2.2295, 0.2252]], "atoms_A": [["W", 3.361, 5.278, 19.114]]}}, "notes_on_the_results": {"doubts": ["In the transmission's longer slab r²SCAN leaves a force of 0.14 eV/Å on a relaxed atom."]}, "run_times": ["r²SCAN relaxation between two leads, in our DFT code (173 atoms): 398 s on 32 vCPUs (Intel Xeon).", "r²SCAN transmission in our DFT code (245 atoms): 5,570 s on 32 vCPUs (AMD EPYC).", "PBEsol transmission in our DFT code (245 atoms): 484 s on one H100.", "transmission in our DFT code, with no result as it passed its time limit: 36,004 s on 32 vCPUs (Intel Xeon).", "LAK transmission in our DFT code (245 atoms): 411 s on one H100.", "PBEsol+SOC transmission in our DFT code (245 atoms): 2,199 s on one H100."]}